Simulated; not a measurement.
{"series": "dissociative adsorption, as the site changes (reaction: B(CH₃)₃(g) → B(CH₃)₂* + CH₃*; crystal: 4H-SiC; face: (0001) with bilayer steps; cover of the other sites: H)", "what_changes": "the site", "about": "These values are gathered from the members' own records, and the series may have further members that aren't given here. A pair of members is compared in the methods that have both. The methods disagree on it if two put it in opposite orders, each by more than any stated margin, and it's otherwise too close to tell if one is within that margin. Signs are counted likewise. A percentage is null where the mean size is within the margin. Agreement between methods doesn't show that they're right.", "quantities": [{"quantity": "the adsorption energy, in eV", "methods_and_checks": ["Plane-wave PAW DFT on slabs in the DFT code, with no zero-point terms. A learned potential proposed the structures, r²SCAN+rVV10 converged them, and any other method is a single point on those. This sort of step missed our check against measurements. Against 3 measured activation energies of hydrides' and HCl's sticking on Si(001) and Ge(001), with zero-point terms added and the lowest of our mechanisms for each, r²SCAN+rVV10 was off by 0.33 eV on average (98% of their mean size), and too low in each. On the same structures the error was 0.26 eV (77%) in HSE06-D3(BJ), 0.21 eV (62%) in rev-vdW-DF2, 0.19 eV (57%) in RPBE. An apparent activation energy of sticking is only a rough measure of the saddle's energy from the gas. RPBE has no dispersion term, so can put a state that dispersion binds, as it does a large adsorbed molecule, far too high. The methods' agreement is therefore also counted without it."], "members": [{"member": "at an atom of a step's edge and a top atom bonded to it (bare C and bare Si)", "r²SCAN+rVV10": -0.49, "HSE06-D3(BJ)": -0.57, "rev-vdW-DF2": -0.45, "RPBE": 0.28, "ωB97M-V": -0.61}, {"member": "at an atom of a step's edge and the lower terrace's nearest (bare C and bare Si)", "note": "Its own record lists a doubt.", "r²SCAN+rVV10": -0.33, "HSE06-D3(BJ)": -0.44, "rev-vdW-DF2": -0.35, "RPBE": 0.19}, {"member": "at two neighbouring atoms of a step's edge (bare C and bare C)", "r²SCAN+rVV10": -0.34, "HSE06-D3(BJ)": -0.42, "rev-vdW-DF2": -0.34, "RPBE": 0.2, "ωB97M-V": -0.42}], "agreement": {"margin": 0.03, "all methods but RPBE": {"on_each_member's_sign": {"agree": 3, "disagree": 0}, "on_each_pair's_order": {"agree": 2, "disagree": 0, "too_close_to_tell": 1}}, "all methods": {"on_each_member's_sign": {"agree": 0, "disagree": 3}, "on_each_pair's_order": {"agree": 0, "disagree": 2, "too_close_to_tell": 1}}, "HSE06-D3(BJ) against r²SCAN+rVV10": {"on_each_member's_sign": {"agree": 3, "disagree": 0}, "on_each_pair's_order": {"agree": 2, "disagree": 0, "too_close_to_tell": 1}, "mean_difference": -0.09, "mean_absolute_difference_as_percent_of_the_mean_size": 23.3, "mean_absolute_difference_in_changes_between_members_as_percent_of_their_mean_size": 18.8}, "rev-vdW-DF2 against r²SCAN+rVV10": {"on_each_member's_sign": {"agree": 3, "disagree": 0}, "on_each_pair's_order": {"agree": 2, "disagree": 0, "too_close_to_tell": 1}, "mean_difference": 0.00667, "mean_absolute_difference_as_percent_of_the_mean_size": 5.2, "mean_absolute_difference_in_changes_between_members_as_percent_of_their_mean_size": 37.5}, "ωB97M-V against r²SCAN+rVV10": {"on_each_member's_sign": {"agree": 2, "disagree": 0}, "on_each_pair's_order": {"agree": 1, "disagree": 0}, "mean_difference": -0.1, "mean_absolute_difference_as_percent_of_the_mean_size": 24.1, "mean_absolute_difference_in_changes_between_members_as_percent_of_their_mean_size": 26.7}, "RPBE against r²SCAN+rVV10": {"on_each_member's_sign": {"agree": 0, "disagree": 3}, "on_each_pair's_order": {"agree": 0, "disagree": 2, "too_close_to_tell": 1}, "mean_difference": 0.61, "mean_absolute_difference_as_percent_of_the_mean_size": 157.8, "mean_absolute_difference_in_changes_between_members_as_percent_of_their_mean_size": 156.2}}}, {"quantity": "the reaction energy, in eV", "methods_and_checks": ["Plane-wave PAW DFT on slabs in the DFT code, with no zero-point terms. A learned potential proposed the structures, r²SCAN+rVV10 converged them, and any other method is a single point on those. This sort of step missed our check against measurements. Against 3 measured activation energies of hydrides' and HCl's sticking on Si(001) and Ge(001), with zero-point terms added and the lowest of our mechanisms for each, r²SCAN+rVV10 was off by 0.33 eV on average (98% of their mean size), and too low in each. On the same structures the error was 0.26 eV (77%) in HSE06-D3(BJ), 0.21 eV (62%) in rev-vdW-DF2, 0.19 eV (57%) in RPBE. An apparent activation energy of sticking is only a rough measure of the saddle's energy from the gas. RPBE has no dispersion term, so can put a state that dispersion binds, as it does a large adsorbed molecule, far too high. The methods' agreement is therefore also counted without it."], "members": [{"member": "at an atom of a step's edge and a top atom bonded to it (bare C and bare Si)", "r²SCAN+rVV10": -2.49, "HSE06-D3(BJ)": -2.66, "rev-vdW-DF2": -2.33, "RPBE": -1.14, "ωB97M-V": -2.69}, {"member": "at an atom of a step's edge and the lower terrace's nearest (bare C and bare Si)", "note": "Its own record lists a doubt.", "r²SCAN+rVV10": -2.72, "HSE06-D3(BJ)": -3.08, "rev-vdW-DF2": -2.68, "RPBE": -1.26}, {"member": "at two neighbouring atoms of a step's edge (bare C and bare C)", "r²SCAN+rVV10": -2.36, "HSE06-D3(BJ)": -2.79, "rev-vdW-DF2": -2.56, "RPBE": -1.17, "ωB97M-V": -2.97}], "agreement": {"margin": 0.03, "all methods but RPBE": {"on_each_member's_sign": {"agree": 3, "disagree": 0}, "on_each_pair's_order": {"agree": 2, "disagree": 1}}, "all methods": {"on_each_member's_sign": {"agree": 3, "disagree": 0}, "on_each_pair's_order": {"agree": 2, "disagree": 1}}, "HSE06-D3(BJ) against r²SCAN+rVV10": {"on_each_member's_sign": {"agree": 3, "disagree": 0}, "on_each_pair's_order": {"agree": 2, "disagree": 1}, "mean_difference": -0.32, "mean_absolute_difference_as_percent_of_the_mean_size": 12.7, "mean_absolute_difference_in_changes_between_members_as_percent_of_their_mean_size": 72.2}, "rev-vdW-DF2 against r²SCAN+rVV10": {"on_each_member's_sign": {"agree": 3, "disagree": 0}, "on_each_pair's_order": {"agree": 2, "disagree": 1}, "mean_difference": 0.0, "mean_absolute_difference_as_percent_of_the_mean_size": 5.3, "mean_absolute_difference_in_changes_between_members_as_percent_of_their_mean_size": 100.0}, "ωB97M-V against r²SCAN+rVV10": {"on_each_member's_sign": {"agree": 2, "disagree": 0}, "on_each_pair's_order": {"agree": 0, "disagree": 1}, "mean_difference": -0.405, "mean_absolute_difference_as_percent_of_the_mean_size": 16.7, "mean_absolute_difference_in_changes_between_members_as_percent_of_their_mean_size": 315.4}, "RPBE against r²SCAN+rVV10": {"on_each_member's_sign": {"agree": 3, "disagree": 0}, "on_each_pair's_order": {"agree": 2, "disagree": 0, "too_close_to_tell": 1}, "mean_difference": 1.33, "mean_absolute_difference_as_percent_of_the_mean_size": 52.8, "mean_absolute_difference_in_changes_between_members_as_percent_of_their_mean_size": 75.0}}}]}